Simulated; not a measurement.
{"material": "amorphous W₆₁Pd₃₂Ir₇", "family": "amorphous metals", "design": {"base": "W", "second": "Ir", "second_percent": 7, "third": "Pd", "third_percent": 32, "fourth": null, "fourth_percent": 0}, "nominal_atomic_percent": {"Ir": 7.0, "Pd": 32.0, "W": 61.0}, "method": "One cell of this glass, which learned potentials quenched from the melt and DFT then relaxed. One cell's values scatter about the glass's. So fast a quench leaves more disorder than a real glass has, and the composition may really crystallise or unmix. VASP then calculated the cells in r²SCAN at one k-point, without spin. A cell counts as relaxed if no force is over 0.15 eV/Å. For the moduli, our DFT code relaxed the atoms of this cell further, to a tolerance of 0.01 eV/Å, in r²SCAN at one k-point, at VASP's volume and with spin treated as in VASP. No atom moved by more than 0.04 Å. Our DFT code then relaxed the atoms again under each of six strains, at ±1%. A cell gives no moduli if an atom then moves by over 0.15 Å. One k-point is coarse for a metal, so a finer mesh could move the moduli either way. The moduli are Voigt's averages, an upper bound. Neighbours are counted within the mean of their solid-angle shells, and their means are over the atoms. The mean bond length averages each kind of bond's median. The formation energy is from the elements' crystals and molecules, whose runs had their own cutoff and k-meshes, with no correction.", "check_against_measurements": {"summary": "Against measurements on amorphous metals, this method's mean error, and its root-mean-square error in a change, were: density 3% high and 9% (31 cases); Young's modulus 9% low and 17% (58 cases, and 2 with no value). Over amorphous materials of all sorts, they were 1% high and 2% for 50 bond lengths, and 1% high and 13% for 53 coordination numbers. No formation energy or thermal conductivity was compared. Magnetisations were compared almost only for alloys rich in Fe, Co and Ni. The spins start parallel, so a dilute alloy can keep a moment here and really be no ferromagnet, as Co₄₅Y₅₅ did, with 0.12 T. Moduli for which DFT relaxed the atoms under strain, as here, weren't compared with measurements. In those that were, a learned potential proposed how the atoms shift, which relaxes them less fully, and so gives stiffer values. So this record's method is probably further below measured moduli, on average, than that comparison shows.", "properties": {"density": {"bar": "missed, with an error in a change of 9%, against a bar of 5.5% and 80% for predicting no change", "least_change_taken_as_resolved": "10%"}, "Young's modulus": {"bar": "unchecked", "least_change_taken_as_resolved": "22%"}}}, "atoms_in_the_cell": {"Ir": 6, "Pd": 32, "W": 61}, "density_g_per_cm3": 16.578, "youngs_modulus_gpa": 102.65, "mean_coordination": 12.283, "mean_bond_length_angstrom": 2.818, "formation_energy_ev_per_atom": 0.285, "bulk_modulus_gpa": 242.144, "shear_modulus_gpa": 35.908, "failures": [], "structure_from_the_learned_potential": {"cubic_cell_side_angstrom": 11.66, "positions_angstrom": {"Ir": [[0.317, 4.776, 0.479], [10.83, 1.784, 4.614], [4.532, 4.877, 11.05], [9.647, 1.853, 8.958], [8.241, 1.79, 4.001], [7.15, 1.16, 8.888]], "Pd": [[6.096, 7.474, 2.339], [4.601, 10.735, 6.485], [11.097, 7.584, 7.226], [5.402, 5.812, 4.532], [9.472, 4.858, 1.079], [5.93, 8.631, 5.193], [6.049, 0.926, 11.382], [3.986, 1.049, 2.092], [3.848, 8.117, 1.142], [2.459, 9.253, 5.944], [3.586, 2.056, 11.016], [4.567, 10.043, 11.022], [0.501, 4.356, 4.436], [9.496, 11.038, 4.883], [6.9, 5.498, 0.354], [11.31, 2.856, 2.151], [2.749, 10.546, 3.679], [1.864, 5.843, 2.694], [5.928, 8.575, 8.115], [3.617, 1.152, 5.118], [9.257, 11.56, 1.96], [6.976, 10.166, 0.935], [10.725, 2.066, 11.406], [1.367, 1.159, 0.702], [10.971, 0.508, 7.035], [7.791, 3.368, 10.635], [1.625, 1.657, 3.379], [11.439, 9.084, 4.948], [7.724, 9.556, 3.454], [5.099, 10.094, 2.793], [5.686, 2.658, 4.072], [8.409, 2.422, 1.363]], "W": [[10.51, 4.113, 9.794], [5.348, 3.092, 9.317], [5.339, 4.415, 6.85], [7.175, 4.61, 2.788], [11.656, 10.274, 0.495], [7.187, 6.514, 6.634], [1.02, 11.479, 5.303], [3.218, 2.762, 7.8], [7.205, 10.634, 6.996], [0.569, 2.25, 8.695], [4.443, 5.342, 2.042], [7.623, 4.072, 5.444], [3.41, 9.595, 8.542], [6.434, 11.581, 4.719], [1.807, 3.831, 10.239], [6.374, 5.898, 9.184], [2.91, 5.129, 5.867], [9.214, 9.46, 11.397], [0.453, 6.176, 9.727], [4.3, 7.11, 6.806], [10.964, 8.571, 9.716], [8.594, 7.372, 1.451], [10.115, 5.966, 5.404], [3.468, 7.743, 3.931], [6.633, 0.738, 2.329], [11.374, 11.44, 9.822], [8.445, 1.308, 6.512], [8.473, 8.255, 8.677], [1.872, 8.778, 10.754], [0.691, 9.928, 7.938], [2.575, 10.484, 1.102], [10.102, 9.109, 2.599], [3.384, 5.301, 8.718], [9.391, 5.778, 7.997], [5.511, 3.19, 1.149], [9.264, 10.752, 8.47], [9.603, 4.031, 3.673], [2.266, 0.274, 7.534], [1.991, 7.455, 7.987], [8.823, 8.607, 6.001], [3.387, 3.613, 3.786], [2.383, 6.257, 0.001], [4.659, 0.388, 8.943], [1.257, 6.952, 5.147], [9.048, 6.394, 10.565], [10.896, 6.607, 3.012], [5.744, 1.756, 6.711], [4.225, 7.475, 9.994], [7.813, 3.694, 8.021], [8.705, 0.385, 11.052], [2.497, 3.553, 1.366], [10.309, 3.366, 6.688], [11.241, 7.337, 0.494], [0.726, 4.775, 7.476], [0.104, 11.12, 2.951], [1.293, 8.531, 2.382], [2.264, 11.553, 10.161], [6.676, 7.976, 11.007], [8.054, 6.811, 4.087], [1.338, 2.495, 6.02], [6.958, 10.378, 9.878]]}}, "structure_relaxed_by_dft": {"cubic_cell_side_angstrom": 11.647, "positions_angstrom": {"Ir": [[0.202, 4.703, 0.722], [10.857, 1.819, 4.804], [4.287, 4.736, 11.109], [9.581, 1.895, 8.882], [8.345, 1.809, 3.832], [7.166, 0.955, 8.592]], "Pd": [[6.116, 7.554, 2.358], [4.749, 10.465, 6.286], [11.176, 7.622, 7.277], [5.432, 5.742, 4.562], [9.321, 4.778, 1.047], [6.077, 8.425, 5.159], [6.151, 1.062, 11.243], [3.812, 1.069, 2.002], [3.834, 8.281, 1.227], [2.387, 9.208, 5.981], [3.557, 2.02, 10.987], [4.541, 10.123, 11.04], [0.536, 4.284, 4.434], [9.6, 11.003, 4.859], [6.729, 5.592, 0.311], [10.77, 2.261, 2.201], [2.617, 10.333, 3.596], [1.827, 5.797, 2.762], [5.94, 8.414, 8.151], [3.724, 0.965, 4.795], [9.18, 11.539, 1.901], [6.818, 10.315, 0.981], [10.577, 2.188, 11.317], [1.208, 1.282, 0.595], [11.08, 0.469, 7.109], [7.944, 3.66, 10.541], [1.539, 1.794, 3.316], [11.523, 9.048, 4.867], [7.753, 9.582, 3.47], [5.091, 10.167, 3.089], [5.745, 2.72, 4.156], [8.173, 2.352, 1.146]], "W": [[10.533, 4.158, 9.723], [5.475, 3.119, 9.414], [5.358, 4.362, 6.847], [7.079, 4.627, 2.734], [11.583, 10.228, 0.476], [7.215, 6.49, 6.658], [1.098, 11.512, 5.289], [3.181, 2.781, 8.029], [7.346, 10.371, 6.773], [0.632, 2.188, 8.715], [4.453, 5.567, 2.011], [7.667, 4.063, 5.381], [3.575, 9.603, 8.572], [6.521, 0.055, 4.716], [1.691, 3.888, 10.343], [6.371, 5.772, 9.191], [2.917, 4.999, 5.995], [9.12, 9.396, 11.468], [0.445, 6.189, 9.823], [4.19, 7.186, 6.658], [11.002, 8.651, 9.722], [8.587, 7.273, 1.536], [10.181, 5.945, 5.421], [3.48, 7.589, 3.997], [6.409, 0.901, 2.329], [11.159, 11.487, 9.89], [8.516, 1.294, 6.37], [8.507, 8.209, 8.736], [1.927, 8.787, 10.777], [0.893, 10.069, 8.117], [2.435, 10.608, 1.011], [10.082, 9.124, 2.607], [3.423, 5.315, 8.746], [9.367, 5.782, 7.918], [5.419, 3.176, 1.221], [9.257, 10.726, 8.358], [9.626, 4.076, 3.662], [2.712, 0.252, 7.263], [2.046, 7.506, 8.115], [9.018, 8.526, 5.892], [3.462, 3.707, 3.722], [2.292, 6.31, 0.184], [4.661, 0.418, 9.028], [1.282, 6.871, 5.214], [9.008, 6.398, 10.553], [10.882, 6.577, 2.994], [5.56, 1.748, 6.737], [4.292, 7.446, 10.148], [7.748, 3.596, 7.917], [8.686, 0.316, 11.004], [2.465, 3.577, 1.362], [10.37, 3.412, 6.733], [11.232, 7.327, 0.498], [0.757, 4.801, 7.579], [0.051, 11.222, 2.9], [1.236, 8.487, 2.272], [2.141, 11.629, 10.032], [6.729, 8.091, 11.068], [8.049, 6.768, 4.11], [1.614, 2.517, 5.975], [6.936, 10.37, 9.812]]}}, "run_times": ["tight r²SCAN relaxation in our DFT code, 5 runs (96 to 101 atoms): 37 to 233 s each on 16 vCPUs (AMD EPYC, Intel Xeon).", "r²SCAN relaxations in our DFT code at a strain of each sign, 13 runs (96 to 101 atoms): 97 to 234 s each on 16 vCPUs (AMD EPYC, Intel Xeon)."]}